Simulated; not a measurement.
{"formula": "K2HgCdF6", "space_group": "P2_1/c", "property": "orbital make-up of the electronic states", "method": {"name": "r²SCAN, with Löwdin's projections of the states", "program": "our DFT code", "known_error": "In our tests on 61 crystals, our DFT code and VASP agreed within 0.05 eV on a centre and 1 point on a share nine times in ten, but another choice of orbitals often changes a share by 10 to 60% of itself, and typically moves a centre by 0.1 eV, or by 0.3 for an early metal's d and 0.7 for a metal's p."}, "notes": ["Our DFT code projects the states on free atoms' orbitals, made orthogonal by Löwdin's method, and our own script averages over energy, so counts and shares are approximate.", "A shell's centre is the mean energy of the middle 80% of its filled states, over all its element's atoms, and its marks are the means around their 10% and 90% points. Its count includes its share of the bonds, so a formally empty shell has one too.", "What a shell has below the lowest energy that is counted, as in the 2s bands of N, O and F, is left out, so its count can be short.", "In our tests against measurement (in arXiv:1505.05245 and arXiv:2007.11150), r²SCAN put the d states of Zn and Cd 1.6 to 3.2 eV too high.", "Energies are from the valence-band top, and states are counted down to −12 eV, or −17 for K 3p, Hg 5d and Cd 4d. A shell may have gaps between its marks, so its centre is a mean and needn't be a level. Weight in a distant band can pull a mark far out, and the centre too.", "The shares of the highest filled and the lowest empty state are means over any states that are degenerate with them. Those within 0.3 eV can differ, since a flatter band nearby can outweigh that state.", "These states are calculated without spin–orbit coupling, which would split Hg 5d.", "The remaining notes are on the crystal's structure and ground state.", "The gap of a halide in r²SCAN is typically 25 to 35% too narrow, by our tests."], "caution": "Some of these results are doubtful; see the notes after them.", "values": {"filled_shells": {"K 3p": {"electrons_per_atom": 6.0, "centre_eV": -10.76, "lower_mark_eV": -10.8, "upper_mark_eV": -10.7}, "Hg 5d": {"electrons_per_atom": 9.9, "centre_eV": -3.94, "lower_mark_eV": -5.1, "upper_mark_eV": -1.1}, "Cd 4d": {"electrons_per_atom": 9.9, "centre_eV": -5.53, "lower_mark_eV": -6.2, "upper_mark_eV": -2.9}, "F 2p": {"electrons_per_atom": 5.8, "centre_eV": -2.29, "lower_mark_eV": -4.6, "upper_mark_eV": -1.2}}, "shares_within_0.3_eV_of_the_valence_band_top_percent": {"F 2p": 67, "Hg 5d": 24, "Cd 4d": 8, "the rest": 1}, "shares_within_0.3_eV_of_the_conduction_band_bottom_percent": {"F 2p": 9, "the rest": 90}, "shares_of_the_highest_filled_state_percent": {"F 2p": 67, "Hg 5d": 24, "Cd 4d": 9, "the rest": 1}, "shares_of_the_lowest_empty_state_percent": {"F 2p": 7, "the rest": 93}}, "structure": {"cell": {"a": 6.11, "b": 6.286, "c": 10.62, "beta": 125.1}, "sites": [["K", "4e", 0.2641, 0.0505, 0.7499], ["Hg", "2a", 0, 0, 0], ["Cd", "2d", 0.5, 0, 0.5], ["F", "4e", 0.1626, 0.0334, 0.2543], ["F", "4e", 0.256, 0.7023, 0.0471], ["F", "4e", 0.3507, 0.2121, 0.05]], "relaxed_in": "r²SCAN", "starting_structure": "a calculated one from the Alexandria database"}, "ground_state": {"method": "r²SCAN", "program": "our DFT code", "energy_above_hull_meV_per_atom": 4, "magnetic_order": "none"}, "notes_on_the_results": {"notes": ["The highest energy at which K 3p holds most of the states is −10.67 eV, and the next band begins 4.35 eV above that.", "The rest of the states lies in shells that aren't named, such as most elements' outer s, or in no orbital, as between the atoms. At the conduction-band bottom it is so large that the named shells are a poor description. Most metals' empty p shells aren't projected on, so their neighbours' counts and shares take in part of that weight."]}, "run_times": {"this_property": ["Our DFT code, r²SCAN single point with density of states (20 atoms, 48 k-points, 567-point k-mesh for the density of states): 23 s on 16 vCPUs (AMD EPYC)."]}}